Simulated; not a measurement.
{"film": "amorphous Ga–Zn oxide (Ga:Zn = 5:1)", "defect": "one added H", "method": "Plane-wave PAW DFT in VASP 6.6.1, with the potentials In_d, Ga_d_GW, Zn, O and H, at 450 eV, in a periodic amorphous cell of about 72 metal atoms, made self-consistent at the one k-point (¼, ¼, ¼). Each run begins with a rough one in PBEsol, which in a charged cell gives a BRMIX warning, as it starts from neutral atoms. Every run is a single point at a structure that r²SCAN relaxed in our DFT code, in a cell that a learned potential had quenched. A defect's structure is a minimum from a search about one site. It needn't be the lowest there, nor its charge the stable one. The cell has one defect for about 100 O, and a uniform background cancels any charge. Its O are matched to the perfect film's by the least movement, which also names any vacant site, and a distance from the defect is from the nearest of that site and its H. r²SCAN and LAK are meta-GGAs, and HSE06 is a screened hybrid. A shift is a core electron's binding energy, as XPS sees it, less its element's mean in the perfect cell. An initial-state shift has no hole, and is that of the depth of r²SCAN's 1s level, for the metals too. A shift with the hole comes from the cost in total energy of taking an electron from one atom's O 1s, In 3d, Ga 2p or Zn 2p shell and out of the cell, while the valence electrons relax, without spin, and the atoms and the other core electrons are held. That cost less the 1s level's depth is set against its mean over eight O, or two atoms of that metal, drawn at random from the perfect cell, and the difference is added to the initial-state shift. A defect's cell is aligned with the perfect one on the levels of the half of the atoms that lie furthest from the defect. The atoms described are any hydroxyl's O, the nearest metal to any H on metal and, where electrons are trapped, the nearby metal or pair of metals whose spheres gain most s electrons in r²SCAN. Beside an H, those must also match the metals that hold the electrons in our DFT code. If that leaves no O or no metal, the most changed one is added, which is that within 4 Å whose 1s level the defect moves most, up or down. In, Ga and Zn count as bonded to O within 2.65, 2.35 and 2.5 Å, and to H within 2.45, 2.2 and 2.25, and H to O within 1.3.", "film's_making": "The film is modelled by 8 cubic, periodic and stoichiometric cells of 174 atoms, with no surface and no hydrogen of their own. A learned potential cooled each from a melt, at 10 K/ps from 1,900 to 700 K, at no pressure. r²SCAN relaxed the cells to zero pressure, though a cube keeps a shear stress of about 1 GPa, and aged them: it put a vacancy (neutral, and +2) or a proton at each O, or a hydride beside each metal atom, relaxed, undid that and relaxed again, and kept any form that was over 0.04 eV lower with no O–O or metal–metal bond. A wider search can still find lower ones. A sputtered or ALD film isn't made so, and its structure may differ.", "known_errors": "An initial-state shift can have the wrong sign beside a defect: in our first 450 or so defects, r²SCAN's hole added 0.4 to 1.0 eV at a hydroxyl, and took 0.3 to 1.0 eV from a metal with trapped electrons, 0.2 ± 0.1 from a hydride's metal and 0.1 ± 0.2 from an O beside a vacancy. Beside a charged defect that was alone, with no free carriers, the shifts would be roughly 0.2 eV higher for each positive charge and lower for each negative one, which can be 100% of them, and that isn't added. The few drawn atoms leave the zero of the shifts with a hole unsure by about 0.04 eV, or 8% of a shift of 0.5 eV. In five defects' cells, a cutoff of 600 eV or four k-points moved r²SCAN's shifts by at most 0.01 eV, or 2% of their mean size. Between gases, such shifts were within about 5% of those of PySCF with all electrons, though each metal had only two or three gases. No larger cell was tried, and no second code has repeated a film.", "lab_check": "Against hydroxyls' measured O 1s shifts in eight crystalline hydroxides and oxyhydroxides, r²SCAN's were 14% (0.16 eV) off on average, mostly too small, which passes our bar of 25%. LAK's and HSE06's were 12% off. In amorphous InGaZnO₄, ZnGa₂O₄ and ZnAl₂O₄, seven separations of O 1s from a metal's line, less the same in that metal's own oxide, were 92% (0.23 eV) off in r²SCAN, which misses that bar, though the sources themselves scatter by 0.1 to 0.3 eV. The shifts of metal–metal bonds in GaSe and InSe had the right sign and were 33% too small, but are too few for a test. No shift at a vacancy or a hydride was checked.", "series": "XPS shifts: added H atoms in amorphous Ga–Zn oxide (Ga:Zn = 5:1)", "cell": {"name": "cell 4, site 130", "atoms_with_no_defect": "Ga60 Zn12 O102", "side_Å": 12.78, "film's_density_g/cm³": 5.2}, "charge": "+1", "hydrogen_is": "a hydroxyl", "atoms_within_4_Å_of_the_defect_or_described_below,_by_their_numbers_in_this_cell,_xyz_in_Å": "H 174: 0.00 0.00 0.00; O 90: -0.17 -0.95 0.06; O 76: -0.86 0.44 2.17; O 161: 0.53 1.68 -1.62; Ga 27: -1.98 -1.28 0.60; Ga 44: 1.37 -2.13 0.12; O 157: 1.28 2.07 1.14; O 86: 2.10 -1.23 -1.52; Ga 20: -0.45 2.21 1.83; O 121: -0.94 -0.41 -2.76; O 95: -1.66 2.47 0.51; Ga 52: 0.85 -0.83 -2.79; Ga 55: 0.39 -0.69 2.93; Ga 33: -1.12 1.42 -2.44; O 160: -3.03 -0.37 -0.56; O 130: 1.16 -2.13 2.10; Ga 8: 1.45 2.98 -0.47; O 74: 0.42 -3.53 -0.59; O 107: 3.58 0.13 0.46; Zn 63: 2.86 1.20 1.93; Zn 62: 3.32 0.60 -1.38; O 119: -2.72 -1.47 2.28; O 140: -2.52 -2.89 -0.20; O 145: 1.73 0.40 3.58", "about_this_form": ["A wider search in r²SCAN has since found a lower form at this site and charge."], "atoms": [{"line": "O 1s of atom 90", "is": "a hydroxyl's O", "neighbours_(and_how_many_O_each_metal_has)": "Ga at 1.91 Å (4 O), Ga at 1.94 Å (5 O); H at 0.970 Å", "from_the_defect_Å": 0.97, "in_the_perfect_film": "Ga at 1.84 Å (4 O), Ga at 1.91 Å (5 O), Ga at 2.03 Å (5 O)", "moved_from_there_Å": 0.59, "initial-state_shift_in_r²SCAN_eV": 1.05, "of_which_the_change_from_the_perfect_film_eV": 1.27, "shift_with_the_hole_eV": {"r²SCAN": 1.72, "LAK": 1.83, "HSE06": 1.76}}, {"line": "Ga 2p of atom 55", "is": "the most changed metal within 4 Å", "neighbours": "O at 1.83, 1.83, 1.84 and 1.85 Å; nearest metal Ga at 2.79 Å", "from_the_defect_Å": 3.03, "in_the_perfect_film": "O at 1.87, 1.88, 1.91, 1.92 and 2.03 Å; nearest metal Ga at 2.81 Å", "moved_from_there_Å": 0.31, "initial-state_shift_in_r²SCAN_eV": 0.18, "of_which_the_change_from_the_perfect_film_eV": 0.45, "shift_with_the_hole_eV": {"r²SCAN": 0.19, "LAK": 0.18, "HSE06": 0.19}}], "other_atoms_within_4_Å": {"columns": "the atom (and its neighbours), its distance from the defect in Å, its initial-state shift in r²SCAN, and the change in that from the perfect film, in eV", "rows": ["O 76 (Ga3) 2.37 0.06 0.64", "O 161 (Ga3) 2.39 -0.11 0.16", "Ga 27 (4 O) 2.43 0.05 0.33", "Ga 44 (5 O) 2.53 0.21 0.25", "O 157 (Ga2Zn) 2.69 -0.27 0.25", "O 86 (Ga2Zn2) 2.87 0.47 0.11", "Ga 20 (4 O) 2.90 -0.37 -0.10", "O 121 (Ga3) 2.95 0.29 0.22", "O 95 (Ga2, was Ga3) 3.03 -0.83 -0.78", "Ga 52 (4 O) 3.03 0.41 0.27", "Ga 33 (4 O, was 5 O) 3.04 0.15 0.12", "O 160 (Ga3) 3.11 -0.63 -0.27", "O 130 (Ga3) 3.20 0.67 0.74", "Ga 8 (5 O) 3.34 -0.14 0.24", "O 74 (Ga2Zn) 3.60 -0.20 -0.03", "O 107 (GaZn2) 3.61 -0.22 0.14", "Zn 63 (5 O) 3.65 -0.10 0.16", "Zn 62 (4 O) 3.65 0.22 0.14", "O 119 (Ga2Zn) 3.84 0.01 0.06", "O 140 (Ga2Zn) 3.84 -0.42 -0.46", "O 145 (Ga2Zn2) 3.99 0.55 0.43"]}, "initial-state_shifts_in_r²SCAN_of_the_cell's_101_O_other_than_a_hydroxyl's": {"mean_change_from_the_perfect_film_of_the_13_within_4_Å_eV": 0.09, "greatest_eV": {"here": 1.02, "at_the_same_sites_in_the_perfect_film": 0.96}, "number_over_+0.8_eV": {"here": 1, "at_the_same_sites_in_the_perfect_film": 2}}, "rough_addition_to_the_shifts_beside_the_defect_if_it_were_alone,_with_no_background_or_free_carriers,_as_a_point_charge_in_the_film's_calculated_static_permittivity_eV": 0.24, "mean_seconds_for_one_hole_on_16_vCPUs,_with_the_last_two_starting_from_r²SCAN's_orbitals": {"the start in PBEsol": 295, "r²SCAN": 460, "LAK": 439, "HSE06": 3274}, "run_times": ["r²SCAN ground state, with core levels and field gradients, in VASP, 2 runs (174 to 175 atoms): 527 to 737 s each on 16 vCPUs (AMD EPYC, Intel Xeon).", "single points with a core hole in r²SCAN, then LAK, then HSE06, in VASP, 2 runs (175 atoms): 4,069 to 4,870 s each on 16 vCPUs (AMD EPYC, Intel Xeon).", "LAK ground state, with core levels and field gradients, in VASP (175 atoms): 684 s on 16 vCPUs (AMD EPYC).", "HSE06 ground state, with core levels and field gradients, in VASP (175 atoms): 4,132 s on 16 vCPUs (AMD EPYC)."]}